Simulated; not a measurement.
{"formula": "C6H7NO3", "space_group": "P2_1/m", "property": "refractive index and optical absorption", "method": {"name": "r²SCAN+rVV10 by independent particles, moved to HSE06's gap, without excitons, local fields, phonons or spin–orbit coupling", "program": "dft", "known_error": "In our tests on three crystals of molecules or rare-gas atoms the refractive index was 6 to 9% too high, partly because their relaxed cells are denser than the measured ones."}, "notes": ["Local fields, which are strong in a molecule or a molecular ion, would lower the index most along its bonds, and can halve the birefringence, though they hardly changed a carbonate's.", "The onsets rest on HSE06's gap, which is too narrow in such crystals, and leave out excitons, which lower a real edge and so take back much of that error, or reverse it. In our two tests, that gap lay 0.3 and 0.4 eV above the measured edge of absorption.", "Coordinates of k are in the reciprocal axes of the conventional cell.", "The remaining notes are on the crystal's structure and ground state.", "In a crystal of molecules, the gap in r²SCAN+rVV10 was typically 35 to 45% narrower than by G₀W₀ in our tests."], "structure": {"cell": {"a": 5.76, "b": 6.021, "c": 8.725, "beta": 92.22}, "sites": [["C", "2e", 0.0572, 0.25, 0.254], ["C", "2e", 0.1182, 0.25, 0.0924], ["C", "2e", 0.2747, 0.25, 0.8682], ["C", "2e", 0.3294, 0.25, 0.0281], ["C", "2e", 0.435, 0.25, 0.7392], ["C", "2e", 0.763, 0.25, 0.4314], ["H", "2e", 0.3362, 0.25, 0.6303], ["H", "2e", 0.4989, 0.25, 0.0852], ["H", "2e", 0.5749, 0.25, 0.4248], ["H", "4f", 0.17, 0.6019, 0.5105], ["H", "4f", 0.452, 0.6042, 0.2551], ["O", "2e", 0.2042, 0.25, 0.3578], ["O", "2e", 0.8299, 0.25, 0.273], ["O", "2e", 0.947, 0.25, 0.9832], ["N", "2e", 0.0483, 0.25, 0.8402]], "relaxed_in": "r²SCAN+rVV10", "starting_structure": "a measured one from the Crystallography Open Database"}, "values": {"refractive_index_at_long_wavelengths": 1.69, "electronic_permittivity": 2.86, "refractive_index_at_589_nm": 1.72, "refractive_index_at_589_nm_by_polarisation": {"along b": 1.5, "at 27° from a": 1.78, "at 25° from c": 1.87}, "birefringence_at_long_wavelengths": 0.33, "birefringence_at_589_nm": 0.37, "abbe_number": 29, "onset_of_direct_absorption_at_1_per_μm_eV": 4.45, "onset_above_band_gap_eV": 0.22, "onset_of_direct_absorption_at_10_per_μm_eV": 4.94, "direct_absorption_at_589_nm_per_μm": 0, "efficiency_of_an_ideal_solar_cell_0.5_μm_thick_by_direct_absorption_percent": 0.0}, "ground_state": {"method": "r²SCAN+rVV10", "program": "dft", "energy_above_hull_meV_per_atom": 318, "magnetic_order": "none"}, "notes_on_the_results": {"notes": ["Every transition is moved up by 0.87 eV, which makes the least direct gap 4.45 eV, as in HSE06. The band gap in HSE06 is 4.23 eV, and without phonons nothing is absorbed between the two.", "The transition across r²SCAN+rVV10's least direct gap, at a point near k = (0.29, 0, −0.44), is weak: its Kane energy 2|p|²/m is 0.21 eV, as a mean over polarisations. The first transition at that point whose mean Kane energy is 1 eV or more lies 0.68 eV higher.", "Some polarisation reaches 1 per μm at 4.45 eV, and at 4.90 eV all of them do, a spread of 0.46 eV. The first polarisation lies at 41° from c and the last at 24° from a, 71° apart.", "Up to 11 eV, the mean ε₂, smoothed by 0.1 eV, has 5 peaks, of which the lowest in energy and the most prominent are 4.3 at 5.3 eV, 2.1 at 5.8 eV, 1.9 at 7.8 eV and 1.5 at 10.1 eV.", "The remaining notes are on the crystal's structure and ground state.", "Its volume ends 7% smaller than in the measured structure from which it began. The calculation leaves out thermal and zero-point expansion."]}, "run_times": {"this_property": ["HSE06 single point with band energies (34 atoms, 24 k-points, bands at 4 k-points): 18 s on 16 vCPUs (AMD EPYC).", "r²SCAN+rVV10 single point with independent-particle optics (34 atoms, 60 k-points, 132 bands, k·p interpolation between the k-points): 27 s on 16 vCPUs (AMD EPYC).", "r²SCAN+rVV10 single point with independent-particle optics (34 atoms, 60 k-points, 1 k-point for the optics, 50 empty bands): 12 s on 16 vCPUs (AMD EPYC).", "Together these used 15 vCPU-minutes."]}}